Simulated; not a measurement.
{"formula": "ZnS", "space_group": "F-43m", "property": "a dopant's or impurity's charge states, levels and formation energy", "of": {"defect": "interstitial Cu"}, "series": ["Guests between the atoms in ZnS (F-43m)", "Cu between the atoms in different crystals"], "results": {"r²SCAN": {"method": {"name": "r²SCAN supercell at one k-point, searched from several starting structures in PBEsol, corrected for its size, and set against HSE06's band edges, with the energies of the states that are stable or nearly so from a larger supercell of 128 atoms", "program": "VASP 6.6.1 for the supercells and the alignment of the band edges, and our DFT code for the host's permittivities, gap in HSE06 and competing phases, with our own scripts for the search, the relaxations and the size correction", "known_error": "As it's run here, against 10 measured levels of interstitials (all in Si or Ge), this method was 0.08 eV off on average, or 7% of the gap (18% at worst), where guessing mid-gap is 27% off. Any that it didn't find in the gap (2) count as at its edge. That passed our mark. The tests of the method as it's run here weren't blind: the calculation, and our rules for which values count, were refined after results on those cases had been seen, though nothing was fitted to them. Formation energies were checked only for 8 interstitial 3d metals in Si, and were 0.43 eV (16%) from measured ones on average, and mostly too low.", "formation_energies": "They are VASP's, all shifted by under 0.01 eV, which is our DFT code's difference from it on single points at a charge of +1, each with its own elements. That is because VASP's PAW files here are lighter."}, "values": {"host_band_gap_in_HSE06_eV": 3.38, "stable_charges": [1, -1], "further_charges_may_be_stable": true, "transition_levels": [{"charges": "+1/-1", "above_valence_band_eV": 3.32, "below_conduction_band_eV": 0.06}], "formation_energy_with_fermi_level_at_valence_band_top_eV": {"+1": -0.17, "-1": 6.47}, "formation_energy_with_fermi_level_in_mid_gap_eV": 1.52, "growth_for_these_energies": {"favours_the_defect": "most", "chemical_potentials_from_elements_at_0_K_eV": {"Cu": 0.0}, "in_equilibrium_with": ["elemental Cu"]}}, "bader_charges": {"method": "Bader's partition of r²SCAN's density in our DFT code, on VASP's structures and spins, in units of e. They are usually much smaller than formal charges.", "by_the_cell's_charge": {"+1": {"guest": 0.49, "nearest_neighbours": [{"element": "Zn", "count": 6, "mean_charge": 0.97, "in_the_perfect_crystal": 0.97}, {"element": "S", "count": 4, "mean_charge": -0.98, "in_the_perfect_crystal": -0.97}]}, "−1": {"guest": 0.45, "nearest_neighbours": [{"element": "Zn", "count": 1, "mean_charge": 0.2, "in_the_perfect_crystal": 0.97}, {"element": "S", "count": 3, "mean_charge": -0.96, "in_the_perfect_crystal": -0.97}]}}}, "second_code": {"method": "Our DFT code repeated the stable states in r²SCAN as single points on VASP's structures and spins, with its own PAW files and its own energies of the elements. It then searched each for a lower electronic state, with the spin free and the atoms held. The structures, the band edges, any change in a larger supercell and any hydrogen-like estimate are taken from the first calculation, so those aren't checked.", "levels_above_valence_band": {"(+1/−1)": {"VASP_eV": 3.32, "dft_eV": 3.33, "difference_as_percent_of_the_gap": 0.2}}, "formation_energy_from_the_elements_in_mid_gap": {"VASP_eV": 1.52, "dft_eV": 1.52, "difference_as_percent": 0.0}, "search_by_charge": {"+1": "It found no state more than 0.05 eV lower.", "−1": "It found no state more than 0.05 eV lower."}}}, "HSE06": {"method": {"name": "HSE06 supercell at one k-point, with the atoms relaxed from where r²SCAN left them after a search in PBEsol, and corrected for its size, with r²SCAN's changes of energy in a larger supercell of 128 atoms", "program": "Our DFT code, after the semilocal runs in VASP 6.6.1, with our own scripts for the search, the relaxations and the size correction", "known_error": "As it's run here, against 9 measured levels of interstitials (all in Si or Ge), this method was 0.13 eV off on average, or 12% of the gap (28% at worst), where guessing mid-gap is 26% off. Any that it didn't find in the gap (2) count as at its edge. That missed our pass mark, since it lacked over a fifth of the levels. It gave no value for 1 more. The tests of the method as it's run here weren't blind: the calculation, and our rules for which values count, were refined after results on those cases had been seen, though nothing was fitted to them."}, "values": {"host_band_gap_eV": 3.38, "stable_charges": [1, 0], "transition_levels": [{"charges": "+1/0", "rests_on": "a hydrogen-like model with r²SCAN's band mass", "above_valence_band_eV": 3.34, "below_conduction_band_eV": 0.04, "kind": "shallow donor"}]}}, "DD-RSH-CAM": {"method": {"name": "DD-RSH-CAM supercell at one k-point, with the atoms relaxed from where r²SCAN left them after a search in PBEsol, and corrected for its size, with r²SCAN's changes of energy in a larger supercell of 128 atoms", "program": "Our DFT code, after the semilocal runs in VASP 6.6.1, with our own scripts for the search, the relaxations and the size correction", "known_error": "As it's run here, against 9 measured levels of interstitials (all in Si or Ge), this method was 0.23 eV off on average, or 20% of the gap (54% at worst), and mostly too high, where guessing mid-gap is 26% off. Any that it didn't find in the gap (2) count as at its edge. That missed our pass mark, since it lacked over a fifth of the levels. It gave no value for 1 more. The tests of the method as it's run here weren't blind: the calculation, and our rules for which values count, were refined after results on those cases had been seen, though nothing was fitted to them."}, "values": {"host_band_gap_eV": 4.09, "stable_charges": [1, 0], "transition_levels": [{"charges": "+1/0", "rests_on": "a hydrogen-like model with r²SCAN's band mass", "above_valence_band_eV": 4.06, "below_conduction_band_eV": 0.04, "kind": "shallow donor"}]}}}, "agreement": "The functionals r²SCAN, HSE06 and DD-RSH-CAM agree that this defect can turn positive (a donor level), but not on whether it can also turn negative (an acceptor level): in r²SCAN it is stable at a charge of +1 and −1; in HSE06 and DD-RSH-CAM at +1 and 0. A level counts here however deep it is, and needn't dope the crystal. Further charges may be stable in r²SCAN. The one level that can be compared is (+1/0): HSE06 and DD-RSH-CAM make it shallow by the same hydrogen-like model, and differ by under 1% of the gap. These results aren't independent: the hybrids start from r²SCAN's structures and spins, or from each other's, and try no other charge, and r²SCAN takes HSE06's band edges.", "formation_energy_from_the_elements_in_mid_gap": {"about": "The guest comes from its element at 0 K, and any atom that it replaces returns to its own, so no compound limits their chemical potentials. The Fermi level is in the middle of HSE06's gap, and each method has its own lowest charge there. The elements have r²SCAN's structures and magnetic orders in each method, but for weak moments and moves worth under 0.05 eV, and any change that r²SCAN found in a larger supercell is added in each. Unless it's noted otherwise, the r²SCAN and rev-vdW-DF2 values are VASP's, shifted by our DFT code's difference from it on single points in r²SCAN. The HSE06 value comes from the same code and supercells as its levels, with no dispersion forces. The rev-vdW-DF2 value comes from single points in VASP on r²SCAN's structures and spins, at each charge within 0.5 eV of the lowest in r²SCAN. HSE06's and rev-vdW-DF2's formation energies haven't been checked against measurements.", "r²SCAN": {"program": "VASP, shifted towards our DFT code", "charge": 1, "energy_eV": 1.52}, "HSE06": {"program": "our DFT code", "charge": 1, "energy_eV": 1.3, "by_charge_with_fermi_level_at_valence_band_top_eV": {"+1": -0.39}}, "rev-vdW-DF2": {"program": "VASP, shifted towards our DFT code", "charge": 1, "energy_eV": 1.58}, "agreement": {"on_the_sign": "they agree", "spread_eV": 0.28, "spread_as_percent_of_the_mean_size": 19}}, "explaining_quantities": {"about": "These are for the first supercell, and the charges that came out stable, except those whose energy is only an estimate. Each functional relaxes from the last one's structure, and stops once it's predicted to gain under 8 meV more (16 in r²SCAN, after its first step), so distances may be a few hundredths of an Å off its own minimum, or still the last one's. One k-point can split bonds that should be equal, by as much as 6% for a soft centre in a narrow gap, and so a splitting of that size doesn't show a real distortion. A guest's move off its site may be false too. Orbitals are Kohn–Sham ones at the supercell's one k-point, which misses the band edges, and count from that functional's own valence-band top with no correction for the cell's charge, so they aren't transition levels. The nearest atoms needn't all be bonded.", "host_band_edges_on_r²SCAN's_structure_with_the_mean_potentials_aligned": {"r²SCAN": {"valence_band_top_eV": 0.0, "conduction_band_bottom_eV": 2.7}, "HSE06": {"valence_band_top_eV": -0.45, "conduction_band_bottom_eV": 2.92}}, "host_static_permittivity_in_r²SCAN_principal_values": [8.5, 8.5, 8.5], "r²SCAN": {"moments_and_shares": "within VASP's atomic spheres", "by_charge": {"+1": {"no_atom_moved_in_this_functional": true, "nearest_atoms_Å": {"S": [2.35, 2.35, 2.35, 2.36], "Zn": [2.77, 2.77, 2.78, 2.78, 2.78, 2.78]}, "largest_move_of_a_host_atom_Å": 0.09, "the_cell's_moment_μB": 0, "highest_filled_orbital": {"eV": 0.0, "percent_on_the_guest": 20}, "lowest_empty_orbital": {"eV": 3.37, "percent_on_the_guest": 12}}, "-1": {"nearest_atoms_Å": {"S": [2.18, 2.29, 2.31], "Zn": [2.42]}, "largest_move_of_a_host_atom_Å": 1.8, "the_cell's_moment_μB": 0, "highest_filled_orbital": {"eV": 2.25, "percent_on_the_guest": 2}, "lowest_empty_orbital": {"eV": 3.7, "percent_on_the_guest": 2}}}}, "HSE06": {"moments_and_shares": "Hirshfeld's and Voronoi's, in our DFT code", "by_charge": {"+1": {"no_atom_moved_in_this_functional": true, "nearest_atoms_Å": {"S": [2.35, 2.35, 2.35, 2.36], "Zn": [2.77, 2.77, 2.78, 2.78, 2.78, 2.78]}, "largest_move_of_a_host_atom_Å": 0.09, "the_cell's_moment_μB": 0, "highest_filled_orbital": {"eV": -0.08, "percent_on_the_guest": 6}, "lowest_empty_orbital": {"eV": 4.13, "percent_on_the_guest": 9}}}}, "DD-RSH-CAM": {"moments_and_shares": "Hirshfeld's and Voronoi's, in our DFT code", "by_charge": {"+1": {"nearest_atoms_Å": {"S": [2.35, 2.36, 2.36, 2.36], "Zn": [2.78, 2.79, 2.79, 2.79, 2.79, 2.8]}, "largest_move_of_a_host_atom_Å": 0.1, "the_cell's_moment_μB": 0, "highest_filled_orbital": {"eV": -0.13, "percent_on_the_guest": 2}, "lowest_empty_orbital": {"eV": 4.91, "percent_on_the_guest": 7}}}}}, "structure": {"host": {"relaxed_in": "r²SCAN", "relaxed_by": "our DFT code", "cell": {"a": 5.39}, "sites": [["Zn", "4a", 0, 0, 0], ["S", "4c", 0.25, 0.25, 0.25]], "starting_structure": "a measured one from the Crystallography Open Database"}, "defect_in_r²SCAN": {"supercell_vectors_Å": [[-8.085, 0.0, 8.085], [0.0, 8.085, 8.085], [-8.085, 8.085, 0.0]], "the_16_nearest_atoms_from_the_guest_by_charge_Å": {"+1": [["S", -1.35, -1.36, -1.36], ["S", -1.35, 1.36, 1.36], ["S", 1.37, 1.36, -1.36], ["S", 1.37, -1.36, 1.36], ["Zn", -2.77, 0.01, 0.01], ["Zn", 0.01, 0.0, -2.77], ["Zn", 0.0, -2.78, 0.0], ["Zn", 0.0, 0.01, 2.78], ["Zn", 0.01, 2.78, 0.0], ["Zn", 2.78, 0.0, 0.0], ["S", -4.04, 1.36, -1.36], ["S", -4.04, -1.36, 1.36], ["S", -1.35, 4.05, -1.36], ["S", -1.35, 1.35, -4.05], ["S", -1.35, -1.36, 4.05], ["S", 1.36, -1.36, -4.05]], "-1": [["S", -1.8, 0.85, -0.88], ["S", 1.02, 0.95, 1.82], ["S", 1.04, -1.83, -0.95], ["Zn", 0.54, -1.67, 1.66], ["Zn", -0.36, 2.14, -2.14], ["Zn", 2.41, 2.19, 0.51], ["Zn", 2.43, -0.51, -2.2], ["S", -1.78, -2.01, 2.01], ["S", 1.02, 3.48, -0.83], ["S", 1.02, 0.81, -3.49], ["Zn", -3.07, 2.19, 0.52], ["Zn", -3.08, -0.53, -2.21], ["Zn", -0.31, -3.21, -2.17], ["Zn", -0.32, 2.18, 3.21], ["Zn", 2.28, -0.71, 3.1], ["Zn", 2.3, -3.13, 0.68]]}}}, "notes": {"on all the methods": ["Charges from +3 to −1 were calculated, in a supercell of 54 atoms whose images lie 11.4 Å apart. There, at one mean-value k-point, away from Γ, VASP relaxed 86 defect structures with PBEsol, and then, with r²SCAN, the best at each charge that the defect held. A relaxation stops, often at its first step in the second functional, once it is predicted to gain under 4 meV more in the first or 8 meV in the second (16 after its first step), and that gain is counted. One that runs out of steps may have up to 50 meV left. The size correction (after Kumagai and Oba) uses a static permittivity of 8.5. Of the structures in PBEsol, 64 began from random places, at charges of +1, 0 and −1, and twelve of these came to no usable end. An earlier best structure at each such charge was also relaxed further in PBEsol, towards a tolerance of 0.2 meV. Where PBEsol left other forms near the best there, the lowest few were relaxed in r²SCAN too. Last, four in PBEsol began from the best structure of a nearby charge. That stage, with its finds carried to nearby charges, lowered the first supercell's own state by 0.18 eV at −1. Since the first supercell's size can decide between close structures, one more of them, at a charge of +1, was relaxed in r²SCAN in a larger one too. No clearly lower state came of that.", "Only its likeliest places and some random ones were calculated, so a lower one may have been missed.", "A guest that takes a host atom's site, and leaves that atom between the others, can count as this defect too, but the search often misses such forms. The values aren't compared with those of the two as separate defects, which may cost less.", "Only the nearest neighbours are listed, so longer bonds may be left out.", "Every value leaves out spin–orbit coupling, which in r²SCAN narrows the host's gap by 0.02 eV (1%).", "The host was relaxed with its symmetry kept. On a coarser k-mesh that both codes took, VASP's gap with the supercell's PAW files differs from our DFT code's in HSE06 by −0.023 eV (−0.7%), and in DD-RSH-CAM by −0.018 eV (−0.4%).", "DD-RSH-CAM's share of exact exchange comes from the electronic permittivity in r²SCAN, and wasn't made self-consistent. Fitted to the screening in the random-phase approximation on r²SCAN's bands, its inverse range is 1.30 Å⁻¹.", "The search can still miss a lower structure. In 91 settled defects of a random sample, twelve further random starting structures at each charge that they held lowered the least energy at some Fermi level by over 0.1 eV in 11, in r²SCAN's first supercell. The median of those falls was 0.4 eV (17% of the gap), and the largest 1.9 eV. Counting unstable charges too, 27 of 424 states fell by over 0.1 eV. This record's search had one more round than was tested there, and how often that still misses a structure wasn't measured.", "At a charge of −1, the search's last stage replaced its earlier state, for a gain of under 0.5 eV. That earlier state could still be the lower in a larger supercell or a hybrid.", "To scale any error here, 0.1 eV is 3% of this crystal's gap in HSE06. The tests and other runs of ours that the methods' notes cite mostly used earlier builds of the programs."], "on r²SCAN": ["Aligned by the mean electrostatic potential, HSE06's valence-band top lies 0.45 eV below r²SCAN's, and its conduction-band bottom 0.22 eV above r²SCAN's, whose gap is 2.70 eV with the supercell's settings. Unless it is said below, a deep level stays put while those edges move, so its depth changes by that edge's shift.", "With r²SCAN, VASP also relaxed the states that are stable or nearly so in a larger supercell, of 128 atoms whose images lie 15.2 Å apart, and corrected them likewise. That changed their energies by −0.01 eV at +1, −0.02 eV at 0 and −0.09 eV at −1. The results include those changes, while the structures are the first cell's. Any other charge takes the change of the nearest one that was repeated. Counting from the valence-band top, the first cell alone gave (+1/0) shallow, about 0.038 eV from the conduction-band bottom by a hydrogen-like model.", "The level (+1/−1) takes more than one electron at once, but there the charge 0 lies 0.02 eV higher by a hydrogen-like estimate, so near that a negative U isn't shown.", "At a charge of +1, it has 4 S at 2.35 Å and 6 Zn at 2.78 Å. At a charge of −1, it has 3 S at 2.18 to 2.31 Å and 1 Zn at 2.42 Å, and one Zn atom has moved 1.8 Å away from it.", "Where Cu has a partly filled d or f shell, its levels are less sure, since r²SCAN misplaces such a shell.", "With the Fermi level less than 0.17 eV above the valence-band top its energy is below zero, so it would form until it had pushed the Fermi level back.", "The level (+1/−1) lies so near the conduction-band bottom that the charge −1 may not be stable. HSE06 often makes so wide a gap too narrow, by a few tenths of an eV or, in the widest, by over 2 eV, so levels may lie further from one edge or both than is given, and one just inside the true gap may be missed. The edges' error also passes into the formation energies of charged states, and of those with a shallow or localised carrier.", "The chemical potentials rest on energies at 0 K in r²SCAN, by our DFT code, of the elements, the host and any competing phases, each relaxed within its symmetry and searched for lower magnetic states in small cells. Those phases were picked from lists of known and predicted crystals by earlier calculations and learned potentials' estimates, so one may have been missed. Unmeasured cells that seem to be only the host with a little of the guest weren't counted."], "on HSE06": ["Our DFT code then relaxed the perfect cell and three of the defect's structures in HSE06, on the same lattice. The perfect cell's atoms hardly moved. The valence-band top is the perfect cell's highest level, moved by HSE06's step from its k-point to the true top, and the gap of 3.4 eV is HSE06's by our DFT code.", "At each structure's end our DFT code searched for a lower electronic state, with the net spin free. The atoms were held in that search, so it can miss a state that is lower only once they have moved. For the states that count it found none more than 0.03 eV lower.", "With r²SCAN, VASP also relaxed the states that are stable or nearly so in a larger supercell, of 128 atoms whose images lie 15.2 Å apart, and corrected them likewise. That changed their energies by −0.01 eV at +1, −0.02 eV at 0 and −0.09 eV at −1. HSE06 wasn't run in that cell, and its energies at those charges are given the same changes. Any other charge takes the change of the nearest one that was repeated.", "As the Fermi level rises through the gap, the defect's charge goes from +1 to 0. (+1/0) is shallow: no deeper state of its electron was found, and a hydrogen-like model with a calculated band mass of 0.2 free-electron masses binds it by roughly 0.038 eV. No negative state was found to be stable in the gap (though the crossing (+1/−1) lies only 0.11 eV inside the conduction band).", "Counting from the valence-band top, the study from r²SCAN's energies, in the same gap, has (+1/−1) at 3.32 eV.", "At a charge of +1, it has 4 S at 2.35 Å and 6 Zn at 2.78 Å.", "At a charge of −1 it can rearrange, but the best such structure that was found misses being stable by 0.26 eV where it comes nearest: it has 3 S at 2.19 to 2.32 Å and 1 Zn at 2.43 Å, and one Zn atom has moved 1.8 Å away from it.", "The defect's own relaxation in HSE06 gained 0.00 eV at +1, 0.01 eV at 0 and 0.02 eV at −1.", "Where Cu has a partly filled d or f shell, its levels are less sure, since its starting structures and spins come from semilocal functionals, and a hybrid too can misplace such a shell.", "A shallow level's depth isn't the hybrid's own, since the model takes the mass and permittivity that the study in r²SCAN used. HSE06 often makes so wide a gap too narrow, by a few tenths of an eV or, in the widest, by over 2 eV, so levels may lie further from one edge or both than is given, and one just inside the true gap may be missed."], "on DD-RSH-CAM": ["Our DFT code then relaxed the perfect cell and three of the defect's structures in DD-RSH-CAM, on the same lattice. The perfect cell's atoms hardly moved. The valence-band top is the perfect cell's highest level, moved by DD-RSH-CAM's step from its k-point to the true top, and the gap of 4.1 eV is DD-RSH-CAM's by our DFT code. DD-RSH-CAM's share of exact exchange falls from 100% at short range to 18% at long range, which is the inverse of the crystal's electronic permittivity, and is half way between at 0.4 Å.", "At each structure's end our DFT code searched for a lower electronic state, with the net spin free. The atoms were held in that search, so it can miss a state that is lower only once they have moved. For the states that count it found none more than 0.03 eV lower.", "With r²SCAN, VASP also relaxed the states that are stable or nearly so in a larger supercell, of 128 atoms whose images lie 15.2 Å apart, and corrected them likewise. That changed their energies by −0.01 eV at +1, −0.02 eV at 0 and −0.09 eV at −1. DD-RSH-CAM wasn't run in that cell, and its energies at those charges are given the same changes. Any other charge takes the change of the nearest one that was repeated.", "As the Fermi level rises through the gap, the defect's charge goes from +1 to 0. (+1/0) is shallow: no deeper state of its electron was found, and a hydrogen-like model with a calculated band mass of 0.2 free-electron masses binds it by roughly 0.038 eV. No negative state was found to be stable in the gap (though the crossing (+1/−1) lies only 0.02 eV inside the conduction band).", "Counting from the valence-band top, the study from r²SCAN's energies, in HSE06's gap of 3.4 eV, has (+1/−1) at 3.32 eV. That puts (+1/−1) 0.06 eV below HSE06's conduction-band bottom.", "At a charge of +1, it has 4 S at 2.36 Å and 6 Zn at 2.79 Å.", "At a charge of −1 it can rearrange, but the best such structure that was found misses being stable by 0.07 eV where it comes nearest: it has 3 S at 2.20 to 2.35 Å and 1 Zn at 2.43 Å, and one Zn atom has moved 1.7 Å away from it.", "The defect's own relaxation in DD-RSH-CAM gained 0.01 eV at +1, 0.02 eV at 0 and 0.05 eV at −1.", "Where Cu has a partly filled d or f shell, its levels are less sure, since its starting structures and spins come from semilocal functionals, and a hybrid too can misplace such a shell.", "A shallow level's depth isn't the hybrid's own, since the model takes the mass and permittivity that the study in r²SCAN used."]}, "run_times": ["HSE06 single point, with a search for lower states, in our DFT code (54 atoms): 117 s on 8 vCPUs (AMD EPYC).", "HSE06 relaxation, with a search for lower states, in our DFT code, 4 runs (54 to 55 atoms): 139 to 307 s each on 8 vCPUs (AMD EPYC, Intel Xeon).", "HSE06 band edges of the host in our DFT code (2 atoms): 5 s on 16 vCPUs (AMD EPYC).", "DD-RSH-CAM single point, with a search for lower states, in our DFT code (54 atoms): 439 s on 8 vCPUs (Intel Xeon).", "DD-RSH-CAM relaxation, with a search for lower states, in our DFT code, 4 runs (54 to 55 atoms): 151 to 1,080 s each on 8 vCPUs (AMD EPYC, Intel Xeon).", "DD-RSH-CAM band edges of the host in our DFT code (2 atoms): 7 s on 16 vCPUs (AMD EPYC).", "HSE06 single point of a reference in our DFT code (1 atoms): 14 s on 8 vCPUs (AMD EPYC).", "r²SCAN single point, with a search for lower states, in our DFT code, 3 runs (54 to 55 atoms): 48 to 79 s each on 8 vCPUs (Intel Xeon).", "r²SCAN single point of a reference in our DFT code (1 atoms): 4 s on 8 vCPUs (AMD EPYC)."]}